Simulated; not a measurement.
{"formula": "CaScCu2", "space_group": "P4/mmm", "property": "optical response and colour of a metal", "method": {"name": "r²SCAN", "program": "dft", "known_error": "In our tests on 21 metals, its reflectance near 633 nm missed the measured one by 4 percentage points in the median, but by 19 to 28 in copper, TiN and AuAl₂, and in an earlier test by 38 in VN."}, "notes": ["The spectrum is that of independent particles, without local fields or spin–orbit coupling. The free electrons' damping isn't calculated, but taken as 0.1 eV. The transitions between bands are smeared by 0.1 eV, and their lifetimes, which would smooth peaks and dips, are left out.", "A reflectance is a flat surface's at normal incidence, and the colour is that of its mirror reflection in daylight. They and ε are means over polarisations. The film is free-standing and has that mean ε, and the sunlight is AM1.5G. The sphere is far smaller than the wavelength, and a value for a range is a mean over photon energy.", "r²SCAN puts the filled d bands of Cu too high, so any transitions from them begin too low, in a true metal by some tenths of an eV.", "The lowest plasmon is taken as the first energy at which ε₁ rises through zero with an ε₂ under 2, or under 5 if that zero is sharp. The strongest peak of energy loss can lie far higher. Over 8 eV ε₁ often grazes zero, so the plasmon can be many eV wide, and another zero could have counted. Its energy hasn't been tested against measurement."], "structure": {"cell": {"a": 3.368, "c": 6.848}, "sites": [["Ca", "1a", 0, 0, 0], ["Sc", "1b", 0, 0, 0.5], ["Cu", "2h", 0.5, 0.5, 0.3013]], "relaxed_in": "r²SCAN", "starting_structure": "a calculated one from the Alexandria database"}, "values": {"unscreened_plasma_energy_of_free_electrons_eV": 5.06, "least_unscreened_plasma_energy_over_polarisations_eV": 4.38, "polarisation_of_plasmon_and_onset": "across c", "lowest_plasmon_eV": 11.75, "interband_onset_eV": null, "reflectance_percent": {"450 nm": 38, "550 nm": 50, "633 nm": 53, "650 nm": 52}, "permittivity_at_633_nm": {"ε1": -4.2, "ε2": 11}, "interband_ε2": {"0.5 eV": 57, "0.75 eV": 44, "1 eV": 13, "1.25 eV": 7.2, "1.5 eV": 9.6, "2 eV": 10, "3 eV": 6.0, "5 eV": 6.7}, "plasmonic_quality_−ε1/ε2_at_633_nm": 0.39, "colour_CIELAB": {"L*": 76, "a*": 0, "b*": 13, "C*": 13}, "sunlight_absorbed_by_an_opaque_piece_percent": 39, "daylight_through_a_10_nm_film_percent": 45, "width_of_hyperbolic_range_eV": 0.0, "absorption_of_a_small_sphere_in_water_um2_per_um3": {"400 to 700 nm": 32, "700 to 1350 nm": 8.2}, "mean_interband_ε2_from_800_to_2500_nm": 24}, "ground_state": {"method": "r²SCAN", "program": "dft", "energy_above_hull_meV_per_atom": 50, "magnetic_order": "none"}, "notes_on_the_results": {"notes": ["The free electrons' plasma energy is 5.06 eV (5.4 across c and 4.4 along c). The plasmon is given for light polarised across c, where the crystal conducts best. That polarisation's ε₁ first rises through zero at 3.05 eV, but with an ε₂ of 5.7 that is too damped to count as a plasmon. The lowest zero that is sharp, or has little loss, is the plasmon at 11.75 eV.", "Up to 8 eV, the mean ε₂ of the transitions between bands has local peaks of 10 at 1.9 eV and 7.5 at 3.7 eV. For light polarised across c, the ε₂ of the transitions between bands is already over 1 at 0.3 eV, the lowest energy that is looked at, so no onset is given. A clear window, in which it stays under 1 just above the plasmon, is looked for only where the plasmon lies under 5 eV.", "At 633 nm, depending on the polarisation, it reflects 50% across c and 57% along c, a contrast of 7 points.", "The absorption of a small sphere of it in water has no strong, clear peak between 0.5 and 5 eV, but rises to 72 μm² per μm³ by 5 eV. The sphere's plasmon needs ε₁ near −3.5 and a small ε₂.", "From 2.64 eV to 3.04 eV, ε₁ is negative for one polarisation and positive for another, and that is the widest of several such stretches. But to count as hyperbolic it has to be larger in size than ε₂ in both, and no such range is 0.05 eV wide. Within that stretch it comes nearest at 2.84 eV, where ε is −1.2 + 6.1i across c and 1.3 + 6.3i along c."]}, "run_times": {"this_property": ["r²SCAN single point with independent-particle optics (4 atoms, 810 k-points, 405-point k-mesh for the optics, 66 bands, k·p interpolation between the k-points): 27 s on 4 vCPUs (AMD EPYC)."]}}